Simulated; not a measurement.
{"film": "amorphous In–Ga–Zn oxide (In:Ga:Zn = 1:3:6)", "defect": "one added H", "method": "Plane-wave PAW DFT in VASP 6.6.1, with the potentials In_d, Ga_d_GW, Zn, O and H, at 450 eV, in a periodic amorphous cell of about 72 metal atoms, made self-consistent at the one k-point (¼, ¼, ¼). Each run begins with a rough one in PBEsol, which in a charged cell gives a BRMIX warning, as it starts from neutral atoms. Every run is a single point at a structure that r²SCAN relaxed in our DFT code, in a cell that a learned potential had quenched. A defect's structure is a minimum from a search about one site. It needn't be the lowest there, nor its charge the stable one. The cell has one defect for about 100 O, and a uniform background cancels any charge. Its O are matched to the perfect film's by the least movement, which also names any vacant site, and a distance from the defect is from the nearest of that site and its H. r²SCAN and LAK are meta-GGAs, and HSE06 is a screened hybrid. A hyperfine coupling, as ESR or ENDOR sees it, is between the cell's one unpaired electron and a nucleus, with the atoms at rest, scalar relativity and no spin–orbit coupling. It has an isotropic (Fermi contact) part and a dipolar one, and its principal values include both. The core's polarisation is included for O, and left out for the metals. The nuclear g-factors are 5.586 for ¹H, −0.758 for ¹⁷O, 1.231 for ¹¹⁵In, 1.344 for ⁶⁹Ga and 0.350 for ⁶⁷Zn, from PySCF's table. An atom's spin is that within its own sphere, so the atoms' spins add up to less than one, and H's small sphere holds only about 37% of a neutral H atom's. The spread is the share of the atoms over which the spin lies, by the participation ratio of their spins' sizes. The pattern's standard deviation is that in field of all the ESR lines together, resolved splittings included, from the couplings of all the cell's In, Ga and H, taken as those isotopes, over all directions, at a g of 2 and in a much greater field. It isn't one line's width, and where one nucleus gives most of it, ESR may see separate lines. In, Ga and Zn count as bonded to O within 2.65, 2.35 and 2.5 Å, and to H within 2.45, 2.2 and 2.25, and H to O within 1.3.", "film's_making": "The film is modelled by 8 cubic, periodic and stoichiometric cells of 154 atoms, with no surface and no hydrogen of their own. A learned potential cooled each from a melt, at 10 K/ps from 1,900 to 700 K, at no pressure. r²SCAN relaxed the cells to zero pressure, though a cube keeps a shear stress of about 1 GPa, and aged them: it put a vacancy (neutral, and +2) or a proton at each O, or a hydride beside each metal atom, relaxed, undid that and relaxed again, and kept any form that was over 0.04 eV lower with no O–O or metal–metal bond. A wider search can still find lower ones. A sputtered or ALD film isn't made so, and its structure may differ.", "known_errors": "Such a form is almost never the stable one, and many sites have none. Of about 2,100, 99% lay over the mean of the two neighbouring charges in HSE06, and a neutral H atom by 1.7 to 3.2 eV. In eight small radicals in r²SCAN, each element's largest principal values were on average within 3% of those of PySCF with all electrons. In another, whose spin lies in a p orbital of O, r²SCAN's isotropic part there was 50% too large, and HSE06's 4%. At a Zn with spin in its d shell, the core's term that is left out can exceed the isotropic coupling. In six defects' cells in r²SCAN, four k-points moved the largest isotropic coupling by at most 3%, though in three the gap closed, so a larger cell, which wasn't tried, might not hold the electron so. LAK's and HSE06's values are at r²SCAN's structure, and would differ at their own. No second code has repeated a film.", "lab_check": "Against the largest principal values at ten nuclei, of interstitial Zn in ZnSe, H in CaF₂, muonium in MgO and the radicals ZnH, GaO and InO, HSE06's median miss was 5%, with eight within 30%, which passes our bars of 15% and three quarters. r²SCAN's was 5%, and LAK's 6%. But the only Ga and In among them, in GaO and InO, were 46 and 68% too small in HSE06, 30 and 44% in r²SCAN, and 10 and 12% in LAK. We found no measured coupling of a vacancy, or in a film.", "series": "Hyperfine couplings: added H atoms in amorphous In–Ga–Zn oxide (In:Ga:Zn = 1:3:6)", "cell": {"name": "cell 7, site 73", "atoms_with_no_defect": "In7 Ga21 Zn42 O84", "side_Å": 12.59, "film's_density_g/cm³": 5.44}, "charge": "0", "hydrogen_is": "H on metal", "atoms_within_4_Å_of_the_defect_or_described_below,_by_their_numbers_in_this_cell,_xyz_in_Å": "H 154: 0.00 0.00 0.00; Zn 56: 1.56 -0.58 0.33; In 5: 0.18 2.29 -0.02; O 87: 1.65 1.29 0.97; O 73: 0.46 -2.37 0.49; Zn 64: -1.39 -2.06 -0.14; O 134: -0.08 1.67 -1.97; Ga 14: -0.96 0.14 -2.42; O 96: -2.21 -0.64 -1.28; O 111: -1.98 -1.01 1.58; O 103: -1.46 2.14 1.28; O 126: 0.01 -1.40 -2.69; O 70: 2.57 -0.64 -1.49; Ga 19: -2.66 0.74 1.55; O 139: 2.44 -1.22 2.05; Zn 38: 1.01 -2.65 2.36; Zn 50: 1.76 -0.92 -3.36; Zn 31: 2.36 2.33 2.44", "about_this_form": ["This form is a minimum in r²SCAN, but not in HSE06. Relaxing it in HSE06 in our DFT code led to another structure, with a move of 0.6 Å and a formation energy about 0.1 eV lower. All values here, HSE06's included, are at r²SCAN's structure."], "electrons": "one fewer than O²⁻, OH⁻, H⁻ and H₂ need, as with a neutral H atom or a hole on O", "spin's_spread": {"r²SCAN": 0.038, "LAK": 0.038, "HSE06": 0.032}, "atom_with_the_most_spin_in_its_sphere": {"r²SCAN": "O 87", "LAK": "O 87", "HSE06": "H 154"}, "nuclei,_which_are_any_H_and_the_atoms_with_the_most_spin_or_contact_density": [{"nucleus": "¹H of atom 154", "neighbours_(and_how_many_O_each_metal_has)": "Zn at 1.70 Å (4 O), In at 2.30 Å (4 O); nearest O at 2.31 and 2.46 Å", "spin_in_s,_p_and_d": {"r²SCAN": "0.209 0.000 0.000", "LAK": "0.207 0.000 0.000", "HSE06": "0.236 0.000 0.000"}, "isotropic_coupling_MHz": {"HSE06": 898}, "principal_values_MHz": {"HSE06": [896, 897, 899]}}, {"nucleus": "¹⁷O of atom 87", "neighbours_(and_how_many_O_each_metal_has)": "Zn at 1.94 Å (4 O), Zn at 1.97 Å (4 O), In at 2.04 Å (4 O)", "from_the_defect_Å": 2.31, "in_the_perfect_film": "Zn at 1.92 Å (4 O), Zn at 1.94 Å (4 O), In at 2.02 Å (4 O)", "moved_from_there_Å": 0.24, "spin_in_s,_p_and_d": {"r²SCAN": "0.006 0.214 0.000", "LAK": "0.007 0.232 0.000", "HSE06": "0.007 0.227 0.000"}, "isotropic_coupling_MHz": {"HSE06": -43}, "principal_values_MHz": {"HSE06": [1, -1, -129]}}, {"nucleus": "¹⁷O of atom 73", "neighbours_(and_how_many_O_each_metal_has)": "Zn at 1.96 Å (4 O), Zn at 1.97 Å (4 O), Zn at 1.98 Å (4 O), Zn at 2.10 Å (4 O)", "from_the_defect_Å": 2.47, "in_the_perfect_film": "Zn at 1.97 Å (4 O), Zn at 1.97 Å (4 O), Zn at 1.98 Å (4 O), Zn at 2.07 Å (4 O)", "moved_from_there_Å": 0.11, "spin_in_s,_p_and_d": {"r²SCAN": "0.004 0.071 0.000", "LAK": "0.004 0.073 0.000", "HSE06": "0.005 0.069 0.000"}, "isotropic_coupling_MHz": {"HSE06": -34.5}, "principal_values_MHz": {"HSE06": [-21.1, -21.3, -61.2]}}, {"nucleus": "⁶⁷Zn of atom 56", "from_the_defect_Å": 1.7, "in_the_perfect_film": "O at 1.92, 2.03, 2.04 and 2.07 Å; nearest metal Zn at 2.93 Å", "moved_from_there_Å": 0.13, "spin_in_s,_p_and_d": {"r²SCAN": "-0.012 0.006 0.066", "LAK": "-0.013 0.003 0.070", "HSE06": "-0.011 0.009 0.058"}, "isotropic_coupling_MHz": {"HSE06": -52.9}, "principal_values_MHz": {"HSE06": [-36.7, -54.2, -67.8]}}, {"nucleus": "⁶⁷Zn of atom 31", "neighbours": "O at 1.90, 1.94, 2.02 and 2.04 Å; nearest metal Ga at 2.88 Å", "from_the_defect_Å": 4.12, "in_the_perfect_film": "O at 1.92, 1.94, 2.05 and 2.05 Å; nearest metal Ga at 2.87 Å", "moved_from_there_Å": 0.1, "spin_in_s,_p_and_d": {"r²SCAN": "0.000 0.006 0.016", "LAK": "0.000 0.006 0.017", "HSE06": "0.001 0.006 0.010"}, "isotropic_coupling_MHz": {"HSE06": 3.5}, "principal_values_MHz": {"HSE06": [0.1, 2.1, 8.3]}}, {"nucleus": "¹¹⁵In of atom 5", "neighbours": "O at 2.04, 2.06, 2.07 and 2.10 Å; H at 2.30 Å; nearest metal Zn at 3.21 Å", "from_the_defect_Å": 2.3, "moved_from_there_Å": 0.08, "spin_in_s,_p_and_d": {"r²SCAN": "-0.006 -0.007 0.002", "LAK": "-0.007 -0.009 0.002", "HSE06": "-0.008 -0.008 0.003"}, "isotropic_coupling_MHz": {"HSE06": -204}, "principal_values_MHz": {"HSE06": [-198, -203, -212]}}, {"nucleus": "⁶⁹Ga of atom 14", "neighbours": "O at 1.82, 1.83, 1.84 and 1.86 Å; nearest metal Zn at 2.91 Å", "from_the_defect_Å": 2.6, "in_the_perfect_film": "O at 1.82, 1.82, 1.84 and 1.86 Å; nearest metal Zn at 2.92 Å", "moved_from_there_Å": 0.01, "spin_in_s,_p_and_d": {"r²SCAN": "-0.001 -0.002 0.000", "LAK": "-0.001 -0.002 0.000", "HSE06": "-0.001 -0.002 0.000"}, "isotropic_coupling_MHz": {"HSE06": -23.3}, "principal_values_MHz": {"HSE06": [-22.6, -23.3, -23.9]}}, {"nucleus": "⁶⁷Zn of atom 64", "neighbours": "O at 1.98, 2.00, 2.03 and 2.10 Å; nearest metal Ga at 3.19 Å", "from_the_defect_Å": 2.49, "moved_from_there_Å": 0.02, "spin_in_s,_p_and_d": {"r²SCAN": "-0.002 -0.002 0.002", "LAK": "-0.002 -0.002 0.001", "HSE06": "-0.002 -0.002 0.001"}, "isotropic_coupling_MHz": {"HSE06": -7.4}, "principal_values_MHz": {"HSE06": [-6.9, -7.6, -7.8]}}], "ESR_pattern's_standard_deviation_mT": {"whole": {"r²SCAN": 23.4, "LAK": 23.2, "HSE06": 26.4}, "without_the_nucleus_that_adds_most": {"r²SCAN": 14.5, "LAK": 14.2, "HSE06": 16.1}}, "run_times": ["r²SCAN single point with spin, and hyperfine couplings, in VASP (155 atoms): 995 s on 16 vCPUs (Intel Xeon).", "LAK single point with spin, and hyperfine couplings, in VASP (155 atoms): 1,683 s on 16 vCPUs (AMD EPYC).", "HSE06 single point with spin, and hyperfine couplings, in VASP (155 atoms): 2,991 s on 32 vCPUs (Intel Xeon)."]}